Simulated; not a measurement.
{"formula": "As2O5", "space_group": "P4_12_12", "property": "lattice thermal conductivity", "of": {"temperature_K": 600}, "method": {"name": "the phonons' Boltzmann equation with three-phonon, four-phonon and isotope scattering, and wave-like tunnelling between branches, on forces from r²SCAN", "program": "The DFT code, phono3py 4.13 and FourPhonon 1.3, with our own scripts for the force constants", "known_error": "In our test of r²SCAN near 300 K on 7 crystals with such strongly damped phonons, it was typically a factor of 1.4 from the measured value, and mostly too low."}, "notes": ["The conductivity is a mean over directions, for the perfect lattice as it is at 0 K, whether or not that survives to this temperature.", "The force constants were fitted to the forces in 50 randomly displaced supercells, with Born charges found by perturbation theory with r²SCAN.", "The strongest bonds set the cubic forces' share, which says little of a loosely held atom.", "The carriers' medians are weighted by the heat that each mode carries, and that of the free path needn't be the product of the other two. These medians follow whichever modes still carry the heat, so more scattering can raise them.", "The carriers' speed along a direction is only its part that way, and the figures that name no direction are of the mean.", "Branches are counted from the lowest at each wavevector.", "The phonons' mesh has 225 wavevectors, and a listed mode's share of the heat is that of all its equivalent wavevectors together. The modes nearest Γ also stand for the longer waves that the mesh misses, so their shares, and those of the lowest frequencies, depend on the mesh. The four-phonon rates are sampled at random, so the lifetime and share of a mode that is scattered mostly that way can be far off.", "Tunnelling between branches is in the conductivity, and is left out of the shares of the heat and of the medians.", "The grains' walls are taken to scatter every phonon. The values by axis within one grain have the bulk crystal's tunnelling.", "An element's sites are numbered in the order in which the structure lists them.", "Wavevectors q are in the reciprocal axes of the conventional cell.", "The remaining notes are on the crystal's structure and ground state.", "A measured crystal that otherwise matches it is reported with a distortion to a lower symmetry, which the calculated one lacks.", "The gap in r²SCAN is typically 20 to 30% too narrow, by our tests."], "caution": "Some of these results are doubtful; see the notes after them.", "structure": {"cell": {"a": 8.609, "c": 4.634}, "sites": [["As", "4a", 0.0978, 0.0978, 0], ["As", "4a", 0.7159, 0.7159, 0], ["O", "4a", 0.4444, 0.4444, 0], ["O", "8b", 0.0244, 0.7552, 0.6742], ["O", "8b", 0.1554, 0.264, 0.7692]], "relaxed_in": "r²SCAN", "starting_structure": "a measured one from the Crystallography Open Database"}, "values": {"conductivity_W_per_m_K": 2.5, "conductivity_by_axis_W_per_m_K": {"a": 1.6, "b": 1.6, "c": 4.3}, "isotopically_pure_conductivity_W_per_m_K": 2.6, "conductivity_in_100_nm_grains_W_per_m_K": 2.3, "conductivity_by_axis_within_one_100_nm_grain_W_per_m_K": {"a": 1.6, "b": 1.6, "c": 3.9}, "frequency_below_which_heat_is_carried_in_100_nm_grains_cm-1": {"50%": 96, "90%": 275}, "percent_of_heat_by_the_lowest_three_branches_in_100_nm_grains": 41, "lattice_thermal_diffusivity_mm2_per_s": 0.85, "isochoric_heat_capacity_MJ_per_m3_K": 3.0, "heat_carriers": {"median_free_path_nm": 6.8, "median_speed_km_per_s": 2.9, "median_lifetime_ps": 2.3, "percent_of_heat_capacity_that_carries_half_the_heat": 1.7}, "heat_carriers_along_the_best_direction": {"median_speed_km_per_s": 2.7, "median_lifetime_ps": 2.3, "percent_of_heat_capacity_that_carries_half_the_heat": 1.4}, "heat_carriers_along_the_worst_direction": {"median_speed_km_per_s": 2.1, "median_lifetime_ps": 2.1, "percent_of_heat_capacity_that_carries_half_the_heat": 0.63}, "frequency_below_which_heat_is_carried_cm-1": {"50%": 87, "90%": 256}, "percent_of_heat_by_frequency_cm-1": {"0 to 50": 17, "50 to 100": 40, "100 to 150": 22, "150 to 200": 7, "200 to 250": 3, "250 to 300": 3, "300 to 350": 2, "350 to 400": 1, "400 to 450": 0, "over 450": 5}, "percent_of_heat_by_branch": {"1": 16, "2": 19, "3": 9, "4": 12, "5": 4, "6": 7, "7 to 84": 33}, "modes_that_carry_the_most_heat": [{"branch": 2, "at": "q = (0, 0, 1/9)", "equivalent_wavevectors": 2, "frequency_cm-1": 32, "speed_km_per_s": 4.1, "lifetime_ps": 21, "percent_of_heat": 3.7}, {"branch": 4, "at": "q = (0, 0, 1/9)", "equivalent_wavevectors": 2, "frequency_cm-1": 55, "speed_km_per_s": 6.6, "lifetime_ps": 7.6, "percent_of_heat": 3.7}, {"branch": 1, "at": "q = (0, 0, 1/9)", "equivalent_wavevectors": 2, "frequency_cm-1": 31, "speed_km_per_s": 3.8, "lifetime_ps": 19, "percent_of_heat": 2.9}, {"branch": 3, "at": "q = (1/5, 0, 0)", "equivalent_wavevectors": 4, "frequency_cm-1": 34, "speed_km_per_s": 4.2, "lifetime_ps": 6.8, "percent_of_heat": 2.5}, {"branch": 6, "at": "q = (1/5, 1/5, 0)", "equivalent_wavevectors": 4, "frequency_cm-1": 72, "speed_km_per_s": 6.0, "lifetime_ps": 3.9, "percent_of_heat": 2.5}, {"branch": 2, "at": "q = (1/5, 0, 1/9)", "equivalent_wavevectors": 8, "frequency_cm-1": 44, "speed_km_per_s": 3.6, "lifetime_ps": 4.0, "percent_of_heat": 2.1}, {"branch": 1, "at": "q = (1/5, 0, 1/9)", "equivalent_wavevectors": 8, "frequency_cm-1": 36, "speed_km_per_s": 3.4, "lifetime_ps": 4.1, "percent_of_heat": 1.9}, {"branch": 4, "at": "q = (1/5, 0, 0)", "equivalent_wavevectors": 4, "frequency_cm-1": 46, "speed_km_per_s": 4.8, "lifetime_ps": 3.7, "percent_of_heat": 1.8}], "heat_capacity_weighted_anharmonic_linewidth_percent_of_frequency": 4.3, "cubic_forces_at_classical_thermal_displacements_percent_of_harmonic": 18, "four_phonon_percent_of_heat_carrying_phonons_scattering": 20, "tunnelling_percent_of_conductivity": 26}, "ground_state": {"method": "r²SCAN", "program": "dft", "energy_above_hull_meV_per_atom": 0, "magnetic_order": "none"}, "notes_on_the_results": {"notes": ["The conductivity would be 33% higher without four-phonon scattering, and 5% lower in the relaxation-time approximation.", "Our own correction for the longest sound waves, which phono3py's mesh samples poorly, gives 8% of the conductivity.", "Tunnelling isn't calculated again for the mean values without four-phonon scattering, with one isotope of each element and in grains, but is held at 0.66 W/(m K).", "By the fitted force constants, the lowest optical mode at Γ is 20 cm⁻¹, with 80% of its kinetic energy on O (55% on O3 and 16% on O1) and 20% on As (11% on As2); and the lowest mode of the waves that double the cell, at M, is 38 cm⁻¹, with 80% of its kinetic energy on O (50% on O3 and 24% on O1) and 20% on As (16% on As2). Under 40 cm⁻¹ the fit can be off by tens of cm⁻¹, and can hide a weak instability.", "At 600 K its phonons are strongly damped. Heat then also shifts their frequencies, which is left out, and can change the value by a third or more.", "A separate calculation of its harmonic spectrum, by frozen waves, found no imaginary mode at its own wavevectors."]}, "run_times": {"this_property": ["Drawing of randomly displaced supercells: 3 s on 4 vCPUs (AMD EPYC).", "r²SCAN single point, 54 runs: from 9 s (84 atoms, 3 k-points) to 49 s (140 atoms, 2×2×2 k-mesh) on 16 vCPUs (AMD EPYC), summing to 16 min.", "r²SCAN DFPT permittivity and Born charges with their ground state (28 atoms, 54 k-points, further k-points of its own for the field's response): 47 s on 16 vCPUs (AMD EPYC).", "phono3py and FourPhonon, phonon Boltzmann transport with three-phonon scattering and randomly sampled four-phonon processes, after a fit of force constants to given forces (28 atoms, 225 three-phonon q-points): 6.5 min on 16 vCPUs (Intel Xeon).", "Together these used 6.2 vCPU-hours."]}}